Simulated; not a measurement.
{"formula": "CaPd4Ge2", "space_group": "P4_2/mnm", "property": "relaxed structure and formation energy", "method": {"name": "r²SCAN", "program": "dft", "known_error": "On alloys and other crystals with few anions or none in our tests, it missed measured formation enthalpies by 0.05 eV per atom and volumes by 1.5% on average. Its competing phases and elements may have used any of our builds. Put on one zero, their energies agreed within 0.13 meV per atom in nine of ten, but about one magnetic run in fifty ended in another state."}, "notes": ["A learned potential took the relaxation's first steps, and DFT finished it. No distortion of lower symmetry was looked for, except any that an order of spins or orbitals brings, so the crystal may be unstable against one.", "The hull is built from a list of measured and predicted phases of these elements, in the same method. Most of those were relaxed by a learned potential and then loosely by DFT, which in a few left the potential's cell as it was.", "In our tests the cohesive energies of 22 transition metals missed by 0.4 eV per atom on average, and a compound carries its elements' errors in proportion.", "The states at the Fermi level are averaged over about 0.1 eV.", "The formation energy is relative to fcc Ca, fcc Pd (ferromagnetic in r²SCAN, unlike the real metal; the moments lower that metal by about 10 meV per Pd atom) and diamond Ge.", "Our list of phases has no other structure of this formula, so none was compared."], "values": {"formation_energy_eV_per_atom": -0.679, "energy_above_hull_meV_per_atom": 8, "cohesive_energy_eV_per_atom": 4.43, "band_gap_eV": 0.0, "states_at_fermi_level_per_eV_per_atom": 0.53, "unenhanced_sommerfeld_coefficient_mJ_per_K2_per_mol_of_atoms": 1.25, "density_g_per_cm3": 8.44, "volume_Å3_per_atom": 17.17, "magnetic_order": "none", "dimensions_of_bonding": 3, "is_polar": false, "nearest_neighbours_Å": {"Pd–Ge": 2.51, "Ca–Ge": 3.06}, "neighbours": {"Ca": "6 Ge (2 at 3.06 and 4 at 3.18 Å), 12 Pd (8 at 3.28 and 4 at 3.61 Å) and 2 Ca at 3.85 Å", "Pd": "3 Ge (2 at 2.51 and 1 at 2.52 Å), 6 Pd (1 at 2.81, 4 at 2.85 and 1 at 2.98 Å) and 3 Ca (2 at 3.28 and 1 at 3.61 Å)", "Ge": "6 Pd (4 at 2.51 and 2 at 2.52 Å) and 3 Ca (1 at 3.06 and 2 at 3.18 Å)"}, "shortest_distances_of_other_pairs_Å": {"Ge–Ge": 3.85}, "lowest_mixture_of_other_formulas": [{"formula": "CaPd5Ge3", "space_group": "Pnma", "share_of_atoms": 0.551, "formation_energy_eV_per_atom": -0.67, "structure_is_from": "OQMD"}, {"formula": "Ca2Pd9Ge3", "space_group": "C2/c", "share_of_atoms": 0.286, "formation_energy_eV_per_atom": -0.659, "structure_is_from": "Alexandria"}, {"formula": "CaPd2Ge", "space_group": "Pnma", "share_of_atoms": 0.163, "formation_energy_eV_per_atom": -0.793, "structure_is_from": "Alexandria"}], "energy_above_that_mixture_meV_per_atom": 8}, "structure": {"cell": {"a": 7.904, "c": 3.849}, "sites": [["Ca", "2a", 0, 0, 0], ["Pd", "8i", 0.1721, 0.5766, 0], ["Ge", "4f", 0.274, 0.274, 0]], "relaxed_in": "r²SCAN", "before_relaxation": {"source": "a calculated one from the Open Quantum Materials Database", "space_group": "P4_2/mnm", "cell": {"a": 7.973, "c": 3.893}, "sites": [["Ca", "2a", 0, 0, 0], ["Pd", "8i", 0.1728, 0.576, 0], ["Ge", "4f", 0.2737, 0.2737, 0]]}}, "notes_on_the_results": {"notes": ["The relaxed crystal is itself among the listed phases, one from OQMD.", "No lower state came from starting with parallel spins."]}, "run_times": {"relaxation_and_ground_state": ["The learned potential PET-MAD, first guess at the structure, which DFT may not use (14 atoms): 12 s on 4 vCPUs (Intel Xeon).", "r²SCAN single point, 2 runs (14 atoms, spin-polarised): 16 s (160 k-points, light settings) and 17 s (32 k-points) on 4 vCPUs.", "r²SCAN single point, 3 runs (14 atoms): from 6 s (160 k-points, spin-polarised, light settings) to 18 s (160 k-points, light settings) on 16 vCPUs, summing to 36 s.", "r²SCAN relaxation (14 atoms, 160 k-points, 5 steps): 16 s on 4 vCPUs (AMD EPYC 9R45).", "r²SCAN single point with band energies (14 atoms, 180 k-points, bands at 118 k-points): 46 s on 4 vCPUs (Intel Xeon 6975P-C).", "Together these used 17 vCPU-minutes."]}}